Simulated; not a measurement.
{"material": "ErBi on GaN(0001)", "family": "contacts to nitride semiconductors", "design": {"semiconductor": "GaN", "face": "(0001)", "contact": "ErBi"}, "name": "ErBi on GaN(0001)", "semiconductor": "GaN", "semiconductor_face": "(0001)", "contact": "ErBi", "contact_structure": "relaxed from COD 1539423", "contact_space_group": "Fm-3m", "spin": "none, so any magnetic order is left out", "terminating_element": null, "segregated_element": null, "method": "Periodic cells of alternating semiconductor and contact, each with two interfaces and its own orientation of the contact, which takes the strain. The learned potential PET-MAD chose each cell's endings and arrangement. Our DFT code then relaxed all but the semiconductor's middle in r²SCAN (PAW, 480 eV). That build's own runs of the bulk crystals set its energies and levels against tables of the crystals' lattices, energies of formation and HSE06 band edges. A barrier joins r²SCAN's Fermi level to the bulk's HSE06 band edges through the electrostatic potential in that middle, with spin–orbit coupling in the valence edge. It is the named face's, and the interface energy is the mean of that face's and the opposite one's. The interface energy is against the bulk semiconductor and the strained contact, whose strain energy is the learned potential's, at the chemical potentials given, which are in the middle of any range that is left free, and against the pure element for any added atoms. That with no reservoir has each cell at the potentials that favour it least, of those that the two crystals allow. A relaxation has settled once its forces are under 0.12 eV/Å and the next step promises under 0.03 eV, or once they are under 0.35 eV/Å and two steps have gained under 0.03 eV.", "check_against_measurements": {"summary": "This method failed its comparison with measurements on such contacts. Against published electron barriers of 13 contacts on GaN and AlN, it was 1.16 eV off (root mean square), though studies of n-type and p-type layers differ by more than that among themselves. Within one study, the difference between two contacts was 1.00 eV off, which is worse than the 0.42 eV of predicting none. AlGaN₂, BN, most compounds and interface energies are unchecked. That comparison came before the search was made to favour stoichiometric faces, and a rerun of most of its cases was still worse than predicting none. The calculated gaps of GaN and AlN are 3.15 and 5.61 eV, against a measured 3.43 (Liu et al., MRS Proceedings) and 6.02 (Physical Review B 82, 075208, 2010). So these values are this method's, and aren't known to be a real contact's.", "properties": {}}, "notes": ["with one cell, the barrier is that of the arrangement found, and another search could give a different one", "on this polar face the barrier is rough, as the potential's slope in the semiconductor's middle is followed in a straight line to the face", "the 4f electrons of Er are held in the core, as for a trivalent atom", "every interface is clean and at 0 K; the search lets the outer 3 to 4 Å of each crystal mix, which for a reactive metal can take up most or all of the contact, as that may be only 11 Å thick", "the search is short and can miss the lowest arrangement, and the barriers have no image lowering or band bending", "the k-mesh is shifted to leave out the zone's centre, so states at a band's very edge aren't sampled; a negative barrier means that the Fermi level lies in the band, and its size is rough", "VASP supplied the band edges' small steps from the k-mesh to the true extrema, and the spin–orbit shift", "the learned potential was given Y in place of Er", "in choosing the cells, any more or less N than a stoichiometric face has was priced at whichever end of the semiconductor's range of chemical potentials favours it least", "the search could add or remove outer atoms, so the element that meets the contact needn't be the one that usually ends this face"], "electron_barrier_eV": 0.83, "hole_barrier_eV": 2.32, "hse06_band_gap_eV": 3.15, "interface_energy_J_per_m2": 0.43, "interface_energy_with_no_reservoir_J_per_m2": 1.45, "values_are": "means over the cells", "cells_without_a_result": 0, "barrier_standard_error_eV": 0.27, "barrier_standard_error_is": "from the 0.27 eV by which such a contact's cells usually scatter", "chemical_potentials_against_the_elements_eV": {"Ga": -0.65, "N": -0.65, "Er": -1.04, "Bi": -1.04}, "cells": [{"contact_face": "(111)", "contact_strains_percent": [-4.6, -4.6], "area_angstrom2": 61.6, "formula": "Bi12Er17Ga59N63", "electron_barrier_eV": 0.83, "hole_barrier_eV": 2.32, "interface_energy_J_per_m2": 0.43, "rough_electron_barrier_at_the_opposite_face_eV": 0.02, "k_mesh": [4, 4, 1], "largest_force_eV_per_angstrom": 0.076, "relaxation_settled": true, "thickest_mixed_layer_angstrom": 1.0, "contact_atoms": 29, "contact_atoms_over_3.6_angstrom_from_the_semiconductors": 19, "structure_from_the_learned_potential": {"lattice_angstrom": [[-1.594, 8.284, 0.0], [-6.377, -5.523, 0.0], [-1.305, -0.965, 36.154]], "species": ["Bi", "Bi", "Bi", "Bi", "Er", "Er", "Er", "Er", "N", "N", "N", "N", "N", "N", "N", "Er", "Ga", "Ga", "Ga", "Ga", "Ga", "Ga", "N", "N", "N", "N", "N", "N", "N", "Ga", "Ga", "Ga", "Ga", "Ga", "Ga", "Ga", "N", "N", "N", "N", "N", "N", "N", "Ga", "Ga", "Ga", "Ga", "Ga", "Ga", "Ga", "N", "N", "N", "N", "N", "N", "N", "Ga", "Ga", "Ga", "Ga", "Ga", "Ga", "Ga", "N", "N", "N", "N", "N", "N", "N", "Ga", "Ga", "Ga", "Ga", "Ga", "Ga", "Ga", "N", "N", "N", "N", "N", "N", "N", "Ga", "Ga", "Ga", "Ga", "Ga", "Ga", "Ga", "N", "N", "N", "N", "N", "N", "N", "Ga", "Ga", "Ga", "Ga", "Ga", "Ga", "Ga", "Ga", "Ga", "Ga", "N", "N", "N", "N", "N", "N", "N", "Ga", "Ga", "Ga", "Ga", "Ga", "Ga", "Ga", "N", "N", "N", "N", "Ga", "N", "N", "N", "Er", "Er", "Er", "Er", "Bi", "Bi", "Bi", "Bi", "Er", "Er", "Er", "Er", "Bi", "Bi", "Bi", "Bi", "Er", "Er", "Er", "Er"], "cartesian_positions_angstrom": [[-7.473, 2.218, -14.684], [-3.287, 0.964, -14.651], [-4.404, 5.151, -14.583], [-6.699, -1.695, -14.576], [-5.337, -3.744, -12.801], [-2.799, 3.354, -12.663], [-5.554, 0.745, -12.693], [-1.779, -0.982, -12.585], [-4.747, 2.506, -11.215], [-2.967, 5.624, -11.014], [-4.958, -2.752, -10.86], [-0.031, 0.054, -10.834], [-3.098, -0.158, -10.778], [-1.687, 2.775, -10.777], [-6.297, 0.024, -10.715], [-4.721, 4.545, -10.145], [-3.199, 1.674, -10.147], [-1.501, 4.65, -10.133], [-6.417, 1.87, -10.121], [-4.755, -0.978, -10.104], [-6.497, -3.655, -10.055], [-1.484, -0.929, -9.91], [-3.215, 1.826, -8.191], [-1.602, 4.615, -8.171], [-6.364, 1.877, -8.174], [-4.769, -0.94, -8.147], [-6.391, -3.672, -8.124], [-1.567, -0.932, -8.036], [-4.772, 4.604, -7.955], [-6.367, 0.004, -7.508], [-1.618, 2.77, -7.496], [-3.204, -0.003, -7.46], [-4.793, -2.754, -7.427], [-6.345, -5.496, -7.436], [-4.775, 2.748, -7.426], [-3.165, 5.504, -7.39], [-4.796, -2.753, -5.496], [-6.376, 0.004, -5.553], [-3.187, 0.001, -5.524], [-4.781, 2.743, -5.5], [0.011, 0.006, -5.509], [-1.604, 2.763, -5.545], [-3.172, 5.524, -5.474], [-6.386, -3.673, -4.86], [-1.579, 4.598, -4.86], [-4.786, -0.912, -4.863], [-6.376, 1.832, -4.857], [-1.589, -0.914, -4.858], [-3.182, 1.838, -4.857], [-4.786, 4.6, -4.865], [-6.377, -3.682, -2.917], [-1.594, 4.602, -2.917], [-4.783, -0.92, -2.917], [-6.377, 1.841, -2.917], [-1.594, -0.92, -2.917], [-3.188, 1.841, -2.917], [-4.783, 4.602, -2.917], [-4.783, -2.761, -2.277], [-6.377, 0.0, -2.277], [-3.188, 0.0, -2.277], [-4.783, 2.761, -2.277], [0.0, 0.0, -2.277], [-1.594, 2.761, -2.277], [-3.188, 5.522, -2.277], [-4.783, -2.761, -0.32], [-6.377, 0.0, -0.32], [-3.188, 0.0, -0.32], [-4.783, 2.761, -0.32], [0.0, 0.0, -0.32], [-1.594, 2.761, -0.32], [-3.188, 5.522, -0.32], [-6.377, -3.682, 0.32], [-1.594, 4.602, 0.32], [-4.783, -0.92, 0.32], [-6.377, 1.841, 0.32], [-1.594, -0.92, 0.32], [-3.188, 1.841, 0.32], [-4.783, 4.602, 0.32], [-6.377, -3.682, 2.277], [-1.594, 4.602, 2.277], [-4.783, -0.92, 2.277], [-6.377, 1.841, 2.277], [-1.594, -0.92, 2.277], [-3.188, 1.841, 2.277], [-4.783, 4.602, 2.277], [-4.783, -2.761, 2.917], [-6.377, 0.0, 2.917], [-3.188, 0.0, 2.917], [-4.783, 2.761, 2.917], [0.0, 0.0, 2.917], [-1.594, 2.761, 2.917], [-3.188, 5.522, 2.917], [-4.79, -2.764, 4.894], [-6.388, -0.014, 4.886], [-3.188, 0.006, 4.894], [-4.768, 2.758, 4.887], [-0.008, 0.014, 4.888], [-1.596, 2.76, 4.874], [-3.185, 5.517, 4.895], [-6.397, -3.665, 5.515], [-1.6, 4.576, 5.516], [-4.783, -0.919, 5.484], [-6.378, 1.84, 5.446], [-1.595, -0.922, 5.486], [-3.165, 1.849, 5.516], [-4.786, 4.602, 5.485], [-3.171, 5.508, 8.036], [-4.805, -2.77, 8.041], [-3.197, 0.022, 8.041], [-6.378, 1.838, 7.396], [-3.14, 1.856, 7.51], [-1.606, 4.547, 7.511], [-6.419, -3.646, 7.51], [-4.787, 4.598, 7.479], [-1.594, -0.921, 7.482], [-4.788, -0.919, 7.474], [-4.779, 2.722, 8.004], [-7.94, 2.786, 8.0], [-6.413, 0.012, 8.006], [-1.597, 2.759, 8.351], [-4.773, 4.54, 10.362], [-1.556, -0.874, 10.34], [-4.852, -0.907, 10.399], [-4.853, 2.75, 9.954], [-7.929, 2.703, 9.951], [-6.352, 0.065, 9.953], [-1.598, 2.758, 10.399], [-6.378, 1.839, 10.606], [-3.21, 5.546, 10.105], [-4.759, -2.76, 10.095], [-3.208, -0.028, 10.102], [-1.484, 4.764, 11.362], [-3.393, 1.853, 11.371], [-6.291, -3.863, 11.36], [-3.178, -1.844, 12.53], [-6.367, 1.841, 13.46], [-2.156, 0.549, 13.873], [-5.764, -2.166, 13.87], [-3.206, 4.361, 13.876], [-1.579, 2.759, 15.921], [-4.756, 0.091, 15.653], [-2.317, 6.826, 15.673], [-5.658, 4.13, 15.668], [-7.126, -0.414, 17.683], [-4.048, 2.298, 17.656], [-6.326, -4.672, 17.67], [-3.192, -1.822, 17.602], [-2.331, 0.485, 19.554], [-5.588, -2.29, 19.59], [-3.24, 4.571, 19.544], [-6.346, 1.829, 19.671]]}, "structure_relaxed_in_r2scan": {"lattice_angstrom": [[-1.594, 8.284, 0.0], [-6.377, -5.523, 0.0], [-1.35, -1.06, 35.86]], "species": ["Bi", "Bi", "Bi", "Bi", "Er", "Er", "Er", "Er", "N", "N", "N", "N", "N", "N", "N", "Er", "Ga", "Ga", "Ga", "Ga", "Ga", "Ga", "N", "N", "N", "N", "N", "N", "N", "Ga", "Ga", "Ga", "Ga", "Ga", "Ga", "Ga", "N", "N", "N", "N", "N", "N", "N", "Ga", "Ga", "Ga", "Ga", "Ga", "Ga", "Ga", "N", "N", "N", "N", "N", "N", "N", "Ga", "Ga", "Ga", "Ga", "Ga", "Ga", "Ga", "N", "N", "N", "N", "N", "N", "N", "Ga", "Ga", "Ga", "Ga", "Ga", "Ga", "Ga", "N", "N", "N", "N", "N", "N", "N", "Ga", "Ga", "Ga", "Ga", "Ga", "Ga", "Ga", "N", "N", "N", "N", "N", "N", "N", "Ga", "Ga", "Ga", "Ga", "Ga", "Ga", "Ga", "Ga", "Ga", "Ga", "N", "N", "N", "N", "N", "N", "N", "Ga", "Ga", "Ga", "Ga", "Ga", "Ga", "Ga", "N", "N", "N", "N", "Ga", "N", "N", "N", "Er", "Er", "Er", "Er", "Bi", "Bi", "Bi", "Bi", "Er", "Er", "Er", "Er", "Bi", "Bi", "Bi", "Bi", "Er", "Er", "Er", "Er"], "cartesian_positions_angstrom": [[-7.437, 2.266, -14.566], [-3.271, 0.998, -14.536], [-4.381, 5.188, -14.471], [-6.675, -1.631, -14.479], [-5.327, -3.665, -12.796], [-2.758, 3.379, -12.659], [-5.544, 0.795, -12.654], [-1.736, -0.942, -12.557], [-4.753, 2.51, -11.146], [-2.98, 5.64, -10.964], [-4.958, -2.757, -10.821], [-0.043, 0.057, -10.791], [-3.09, -0.159, -10.746], [-1.695, 2.784, -10.756], [-6.299, 0.031, -10.695], [-4.724, 4.549, -10.191], [-3.205, 1.684, -10.151], [-1.508, 4.651, -10.136], [-6.425, 1.876, -10.111], [-4.756, -0.972, -10.105], [-6.503, -3.655, -10.054], [-1.494, -0.932, -9.898], [-3.214, 1.822, -8.163], [-1.599, 4.612, -8.146], [-6.372, 1.871, -8.144], [-4.774, -0.938, -8.123], [-6.397, -3.674, -8.102], [-1.573, -0.934, -8.013], [-4.776, 4.6, -7.993], [-6.37, 0.002, -7.508], [-1.622, 2.768, -7.497], [-3.206, -0.005, -7.46], [-4.792, -2.76, -7.444], [-6.353, -5.5, -7.435], [-4.778, 2.75, -7.44], [-3.172, 5.498, -7.404], [-4.793, -2.758, -5.495], [-6.377, 0.002, -5.54], [-3.189, -0.0, -5.512], [-4.782, 2.747, -5.498], [0.008, 0.004, -5.498], [-1.605, 2.762, -5.533], [-3.179, 5.519, -5.473], [-6.386, -3.675, -4.865], [-1.584, 4.598, -4.866], [-4.787, -0.916, -4.869], [-6.376, 1.832, -4.862], [-1.592, -0.918, -4.863], [-3.186, 1.838, -4.863], [-4.788, 4.598, -4.868], [-6.377, -3.682, -2.917], [-1.594, 4.602, -2.917], [-4.783, -0.92, -2.917], [-6.377, 1.841, -2.917], [-1.594, -0.92, -2.917], [-3.188, 1.841, -2.917], [-4.783, 4.602, -2.917], [-4.783, -2.761, -2.277], [-6.377, 0.0, -2.277], [-3.188, 0.0, -2.277], [-4.783, 2.761, -2.277], [0.0, 0.0, -2.277], [-1.594, 2.761, -2.277], [-3.188, 5.522, -2.277], [-4.783, -2.761, -0.32], [-6.377, 0.0, -0.32], [-3.188, 0.0, -0.32], [-4.783, 2.761, -0.32], [0.0, 0.0, -0.32], [-1.594, 2.761, -0.32], [-3.188, 5.522, -0.32], [-6.377, -3.682, 0.32], [-1.594, 4.602, 0.32], [-4.783, -0.92, 0.32], [-6.377, 1.841, 0.32], [-1.594, -0.92, 0.32], [-3.188, 1.841, 0.32], [-4.783, 4.602, 0.32], [-6.377, -3.682, 2.277], [-1.594, 4.602, 2.277], [-4.783, -0.92, 2.277], [-6.377, 1.841, 2.277], [-1.594, -0.92, 2.277], [-3.188, 1.841, 2.277], [-4.783, 4.602, 2.277], [-4.783, -2.761, 2.917], [-6.377, 0.0, 2.917], [-3.188, 0.0, 2.917], [-4.783, 2.761, 2.917], [0.0, 0.0, 2.917], [-1.594, 2.761, 2.917], [-3.188, 5.522, 2.917], [-4.787, -2.763, 4.868], [-6.386, -0.006, 4.865], [-3.186, 0.009, 4.868], [-4.769, 2.76, 4.865], [-0.002, 0.015, 4.866], [-1.592, 2.763, 4.862], [-3.181, 5.521, 4.868], [-6.39, -3.666, 5.532], [-1.597, 4.585, 5.529], [-4.782, -0.918, 5.493], [-6.376, 1.844, 5.475], [-1.592, -0.919, 5.496], [-3.168, 1.85, 5.529], [-4.781, 4.604, 5.496], [-3.18, 5.523, 8.076], [-4.777, -2.756, 8.078], [-3.195, 0.008, 8.07], [-6.376, 1.846, 7.406], [-3.155, 1.858, 7.49], [-1.599, 4.569, 7.49], [-6.399, -3.655, 7.496], [-4.778, 4.604, 7.441], [-1.592, -0.917, 7.443], [-4.784, -0.915, 7.435], [-4.782, 2.751, 8.049], [-7.956, 2.772, 8.048], [-6.386, 0.01, 8.049], [-1.593, 2.765, 8.308], [-4.766, 4.548, 10.578], [-1.58, -0.879, 10.517], [-4.847, -0.902, 10.614], [-4.851, 2.768, 9.969], [-7.951, 2.694, 9.978], [-6.338, 0.058, 9.961], [-1.595, 2.764, 10.318], [-6.377, 1.839, 10.629], [-3.202, 5.544, 10.026], [-4.746, -2.749, 10.01], [-3.204, -0.021, 10.007], [-1.533, 4.764, 11.263], [-3.349, 1.801, 11.255], [-6.252, -3.79, 11.239], [-3.232, -1.859, 12.656], [-6.391, 1.818, 13.463], [-2.174, 0.549, 13.875], [-5.806, -2.245, 13.918], [-3.209, 4.301, 13.858], [-1.603, 2.721, 15.888], [-4.782, 0.024, 15.638], [-2.335, 6.784, 15.607], [-5.645, 4.077, 15.657], [-7.159, -0.452, 17.606], [-4.054, 2.245, 17.594], [-6.35, -4.709, 17.583], [-3.2, -1.857, 17.52], [-2.336, 0.43, 19.408], [-5.605, -2.327, 19.425], [-3.271, 4.538, 19.392], [-6.368, 1.786, 19.502]]}}], "notes_on_the_results": {"notes": ["the search could add or remove atoms at the chemical potentials given, as if from a reservoir, and the interface energy includes what that gained; had the two crystals been their only source, with pure elements left over, the same cells would give 1.45 J/m², or less if those elements reacted in turn", "the bulk lattices, and any relaxation that isn't's, with its printed forces, are from older builds, which hold a lanthanide's 4f shell in the core by other PAW files: pslibrary's, with an added f projector"]}, "run_times": ["structure search with the learned potential PET-MAD (151 atoms): 1,003 s on 16 vCPUs (AMD EPYC).", "r²SCAN relaxation in our DFT code (151 atoms): 236 s on 16 vCPUs (Intel Xeon).", "r²SCAN single point of a contact's cell in our DFT code (151 atoms): 204 s on 32 vCPUs (Intel Xeon).", "r²SCAN single point of the bulk semiconductor in our DFT code (4 atoms): 3 s on 16 vCPUs (AMD EPYC).", "r²SCAN single points of the bulk references in our DFT code, 3 runs (2 to 4 atoms): 4 to 11 s each on 8 vCPUs (AMD EPYC, Intel Xeon).", "r²SCAN single points of the bulk references in our DFT code, 3 runs (2 to 4 atoms): 5 to 7 s each on 16 vCPUs (AMD EPYC, Intel Xeon)."]}